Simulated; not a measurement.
{"formula": "LuYO2(O2)", "space_group": "Cm", "property": "effective masses", "method": {"name": "r²SCAN without spin–orbit coupling or phonons, as the bare bands' conductivity masses, averaged over each edge's carriers at 300 K", "program": "The DFT code and BoltzTraP2 26.3.1"}, "notes": ["A carrier's mass is the harmonic mean over directions.", "The distance to the next band is the least at one k-point, among the states within 0.1 eV of the edge.", "r²SCAN puts lutetium's filled 4f level too high, so it may form the valence top here or mix into it, where a real crystal's doesn't.", "Coordinates of k are in the reciprocal axes of the conventional cell.", "The remaining notes are on the crystal's structure and ground state.", "The gap in r²SCAN is typically 20 to 30% too narrow, by our tests."], "caution": "Some of these results are doubtful; see the notes after them.", "values": {"electron_mass_mₑ": 3.5, "electron_masses_by_direction_mₑ": {"at 36° from c": 2.1, "along b": 4.7, "at 36° from the normal to the bc plane": 5.4}, "electron_density_of_states_mass_mₑ": 7.8, "effective_density_of_conduction_states_at_300_K_per_cm3": 5.5e+20, "conduction_bottom_at": "near k = (0.96, 0, 0.09)", "distance_to_the_next_conduction_band_eV": 0.25, "hole_mass_mₑ": 2.3, "hole_masses_by_direction_mₑ": {"normal to the bc plane": 1.2, "along b": 2.5, "along c": 9.4}, "hole_density_of_states_mass_mₑ": 4.1, "effective_density_of_valence_states_at_300_K_per_cm3": 2.1e+20, "valence_top_at": "near k = (0.96, 0, 0.09)", "distance_to_the_next_valence_band_eV": 0.03}, "structure": {"cell": {"a": 6.77, "b": 3.65, "c": 6.103, "beta": 96.04}, "sites": [["Lu", "2a", 0, 0, 0], ["Y", "2a", 0.3635, 0, 0.457], ["O", "2a", 0.0346, 0, 0.3693], ["O", "2a", 0.327, 0, 0.0773], ["O", "2a", 0.5872, 0, 0.7842], ["O", "2a", 0.7745, 0, 0.6817]], "relaxed_in": "r²SCAN", "starting_structure": "a calculated one from the Alexandria database"}, "ground_state": {"method": "r²SCAN", "program": "dft", "energy_above_hull_meV_per_atom": 17, "magnetic_order": "none"}, "notes_on_the_results": {"notes": ["HSE06 puts the conduction bottom near k = (1, 0.2, −0.33), so the electrons' masses may differ from these."], "on_the_method": {"known_error": "We have no test on bands as narrow as its electrons', whose masses depend strongly on the functional, and whose real carriers often hop as small polarons, while in our tests the holes' masses of nine semiconductors were 13% off HSE06's."}}, "run_times": {"this_property": ["r²SCAN single point with band energies, 6 runs (6 atoms, 128 k-points): from 7 s (bands at 2 k-points) to 19 s (bands at 320 k-points) on 4 vCPUs, summing to 84 s.", "BoltzTraP2, band interpolation and Boltzmann transport (6 atoms, 4 bands, 690 irreducible k-points): 14 s on 4 vCPUs (AMD EPYC).", "Together these used 6.5 vCPU-minutes."]}}